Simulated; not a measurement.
{"formula": "MnIrSn", "space_group": "F-43m", "property": "relaxed structure and ground state", "method": {"name": "rVV10", "program": "VASP 6.6.1", "in_general": "The crystal is relaxed with density functional theory in VASP, a plane-wave PAW code, using rVV10, a nonlocal van der Waals functional, with spin. DFT starts from a learned potential's guess (PET-MAD or PET-OMat) where that lies near the starting structure, and from the starting structure too where the guess goes far. A few collinear magnetic orders are tried wherever a moment survives, and the relaxation keeps the starting symmetry unless such an order lowers it. All this is at 0 K, for perfectly ordered crystals, without zero-point energy, spin–orbit coupling or a Hubbard U. VASP gives the energies, forces and stresses, and our own optimiser moves the atoms and the cell, with the stress corrected for the finite cutoff.", "caveats": ["This functional's exchange is a GGA's, which makes a magnetic insulator's gap far too narrow, or closes it. In our test rev-vdW-DF2 gave NiCl₂ 1.0 eV, where HSE06 gave 4.2."]}, "notes": ["This functional's exchange is a GGA's, which makes a magnetic insulator's gap far too narrow, or closes it. In our test rev-vdW-DF2 gave NiCl₂ 1.0 eV, where HSE06 gave 4.2."], "caution": "Some of these results are doubtful; see the notes after them.", "values": {"volume_Å3_per_atom": 19.77, "density_g_per_cm3": 10.24, "formation_energy_eV_per_atom": -0.054, "band_gap_eV": 0.0, "magnetic_order": "antiferromagnetic", "net_spin_moment_μB_per_formula_unit": 0.0, "largest_atomic_spin_moment_μB": 3.46}, "structure": {"cell": {"a": 6.191}, "sites": [["Mn", "4a", 0, 0, 0], ["Ir", "4c", 0.25, 0.25, 0.25], ["Sn", "4b", 0.5, 0.5, 0.5]], "relaxed_in": "rVV10", "starting_structure": "a calculated one from the Open Quantum Materials Database", "before_relaxation": {"space_group": "F-43m", "cell": {"a": 6.149}, "sites": [["Mn", "4a", 0, 0, 0], ["Ir", "4c", 0.25, 0.25, 0.25], ["Sn", "4b", 0.5, 0.5, 0.5]]}}, "notes_on_the_results": {"notes": ["Relaxed MnIrSn: space group F-43m, 3 atoms in the primitive cell, 19.77 Å³ per atom, 10.24 g/cm³", "Neighbours: Mn has 4 Ir at 2.68 Å and 6 Sn at 3.10 Å. Ir has 4 Sn at 2.68 Å and 4 Mn at 2.68 Å. Sn has 4 Ir at 2.68 Å and 6 Mn at 3.10 Å.", "Formation energy: −0.054 eV per atom, from antiferromagnetic γ-Mn (space group I4/mmm, not its usual form), fcc Ir (space group Fm-3m) and grey Sn (space group Fd-3m).", "Magnetism: antiferromagnetic, with no net moment. Spins are opposed in half of the Mn–Mn pairs at 4.38 Å and in all at 6.19 Å. The spins form alternating (111) layers, 3.6 Å apart. The moments within atomic spheres, whose radii are about 0.4 of each atom's shortest bond and so grow with it, are Mn ±3.46, Ir ±0.04 μB.", "This is the lowest state found from six collinear starts. On the structure relaxed from parallel spins, rougher runs with fewer k-points give the states these energies in meV per Mn, by the share of Mn–Mn pairs that are opposed: 2/3 at 4.39 Å and 1/3 at 6.21 Å, −154; 2/3 at 4.39 Å and none at 6.21 Å, −153; this order (half at 4.39 Å and all at 6.21 Å), −147; 7/12 at 4.39 Å and half at 6.21 Å, −134; parallel, 0. With each relaxed and with the full k-points, this state lies 160 meV per Mn below parallel spins. The order that is lowest in the list ends 5.9 meV per Mn above this one. The list leaves out further states, from −101 up.", "This order shifts atoms by up to 0.04 Å, which is averaged out in the structure above.", "Band gap (rVV10): none, so it is a metal. The density of states at the Fermi level, averaged over about 0.1 eV, is 0.60 per eV per atom."]}, "run_times": {"this_calculation": ["The learned potential PET-OMat, first guess at the structure, which DFT may not use (3 atoms): 10 s on 4 vCPUs (AMD EPYC).", "VASP, rVV10 single point, 13 runs (spin-polarised): from 23 s (3 atoms, 5×5×5 k-mesh, light settings) to 5.9 min (12 atoms, 200 k-points) on 16 vCPUs, summing to 31 min.", "The learned potential PET-OMat, finite-difference Hessian to precondition DFT's relaxation, 4 runs: from 9 s (3 atoms) to 13 s (12 atoms) on 4 vCPUs (AMD EPYC), summing to 46 s.", "VASP, rVV10 relaxation, 4 runs (spin-polarised): from 1.7 min (3 atoms, 7×7×7 k-mesh, 3 steps) to 11 min (12 atoms, 200 k-points, 3 steps) on 16 vCPUs, summing to 25 min.", "VASP, rVV10 single point with band energies (6 atoms, 500 k-points, bands at 98 k-points, spin-polarised): 5.8 min on 16 vCPUs (Intel Xeon).", "Together these used 16 vCPU-hours."]}}